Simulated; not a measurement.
{"property": "XPS core-level shifts at a defect", "host": "orthorhombic Si₂N₂O", "formula": "Si2N2O", "space_group": "Cmc2_1", "defect": "a vacancy of N", "symbol": "v_N(-1)", "charge": -1, "series": ["Core-level shifts of the host's atoms around native defects in orthorhombic Si₂N₂O"], "method": "Every value is calculated by DFT, and not measured, in the plane-wave PAW program VASP 6.6.1. The cell has 160 sites, on a lattice from r²SCAN in our DFT code, with one mean-value k-point, a cutoff of 410 eV and the PAW files N, O and Si_GW. The start is the lowest state of this charge in an earlier search of many sites, shapes and spins, in r²SCAN and HSE06. Its relaxation is in the meta-GGA r²SCAN, as a closed shell. That state's bonds, charges and core levels are used to choose at most three atoms, within 5.5 Å of the defect. On that structure, r²SCAN, the screened hybrid HSE06 and the GGA PBEsol give each one's binding energy as the difference of two total energies (ΔSCF), without and with a whole core hole. Its electron leaves the cell, the valence electrons relax, and the atoms and the other core electrons are held. The hole has no spin, and there is no spin–orbit coupling. Such an energy holds a constant of the PAW file, so only its shift is given, from a reference in the same supercell. Our own code aligns each cell with the perfect one by its far atoms' core levels, and takes out the potential of a charged defect's images, as Kumagai and Oba's point charges (Phys. Rev. B 89, 195205) in the crystal's calculated static permittivity. Bader charges are from critic2, with the smooth valence density summed in the whole density's basins, so they can differ from all-electron ones. The warm-ups start from neutral atoms' density, which in a charged cell draws a harmless warning from VASP's mixer (BRMIX).", "definitions": "A positive shift is to a higher binding energy. It's that between two peaks of one sample, with one Fermi level, in the limit of few defects. A defect that moves the Fermi level also moves all the peaks together, which isn't counted. A charged defect's own potential is counted, with no screening by free carriers or by a nearby defect of the other sign. The initial-state part is from the Kohn–Sham core level in the ground state, and the screening part is the rest, which is negative where the electrons screen the hole better than at the reference. The final state is the one that an SCF with a closed shell reached, and there are no satellites, widths or intensities. Few atoms lie beside a dilute defect, so a shift doesn't show that its peak could be seen. A small v is a vacancy.", "lab_check": "This method missed its lab check, whose mark was a mean miss of 25%. On 36 shifts of a host's atom with one or two known bonds changed, r²SCAN's mean miss was 0.63 eV, or 56% of the measured shifts' mean size (59% in HSE06 and 52% in PBEsol). Of the 34 that were measured at 0.3 eV or more, it gave 33 the right sign and 1 almost no shift, but it gave the smaller shift of Si–H in silicon the wrong sign. All are lines of O, C, Si, Ge or As, so no metal's line was checked, and none was measured at a lone defect in a bulk crystal. They are of the same bond at a surface, at an interface or in a film, where its strain, screening and charge differ. Our shift was too large in 13 of the 14 where our defect was charged (mostly O–H), and too small in 15 of the 22 where it was neutral. On 6 shifts between two forms of a guest, mostly in heavily doped or implanted samples, r²SCAN's mean miss was 2.55 eV (89%), with every sign right. Most of that miss is from two shifts in SiO₂ between forms of opposite charge, which it made about 2.5 times too large.", "known_error": "In our tests in r²SCAN, a cell about twice as large moved 35 shifts at 16 charged defects by a mean 0.02 eV (1.5% of their mean size) and at most 0.08, and 12 shifts at 6 neutral ones by a mean 0.04 eV (6%) and at most 0.15, at a deep defect in silicon. A cutoff of 600 eV with harder PAW files for the light elements moved 20 shifts by a mean 0.01 eV (0.7%). Like atoms' core levels in the perfect cells differ by up to 0.04 eV, and mostly by under 0.01, so a shift of under 0.1 eV means little. Searching 61 defects again, with three times the random moves, found a lower state at 7 of their 183 stable charges (4%).", "notes": ["Any electrons in the empty site are counted in its neighbours' Bader charges, and can be shared out unevenly among like atoms, so only their sum is reliable.", "In our tests on a few gas molecules, the frozen core of this PAW file for Si made Si 2p shifts about 10% larger than all-electron ΔSCF's in PySCF with bonds to F or Cl, and about 20% with bonds to O."], "lines": [{"line": "Si 2p", "atom": "Si1", "which": "the Si whose bonds the defect changes most, or one of several such, which is on or near a site of its own, 1.2 Å from the nearest part of the defect", "neighbours_in_r²SCAN": "1 O at 1.68 Å, 2 N at 1.84 to 1.93 Å and 2 Si at 2.45 to 2.46 Å", "Bader_charge_in_r²SCAN_e": 2.4, "against": "the line of Si in the perfect crystal", "shift_eV": {"r²SCAN": -1.52, "HSE06": -1.43, "PBEsol": -1.4}, "agreement_between_methods": "The three methods agree on the sign. They span 0.12 eV, or 8% of their mean size.", "parts_in_r²SCAN_eV": {"initial_state": -0.9, "screening": -0.62}, "alignment_and_images_included_in_r²SCAN_eV": -0.55, "reference_sites_in_r²SCAN": [{"neighbours": "1 O at 1.63 Å and 3 N at 1.72 to 1.73 Å", "Bader_charge_e": 3.13}]}, {"line": "N 1s", "atom": "N9", "which": "of the N at and around the defect, the one with the largest initial-state shift, which is on or near a site of its own, 2.8 Å from the nearest part of the defect", "neighbours_in_r²SCAN": "3 Si at 1.70 to 1.93 Å", "Bader_charge_in_r²SCAN_e": -2.26, "against": "the line of N in the perfect crystal", "shift_eV": {"r²SCAN": -1.57, "HSE06": -1.57, "PBEsol": -1.49}, "agreement_between_methods": "The three methods agree on the sign. They span 0.08 eV, or 5% of their mean size.", "parts_in_r²SCAN_eV": {"initial_state": -1.22, "screening": -0.35}, "alignment_and_images_included_in_r²SCAN_eV": -0.53, "reference_sites_in_r²SCAN": [{"neighbours": "3 Si at 1.72 to 1.73 Å", "Bader_charge_e": -2.31}]}, {"line": "Si 2p", "atom": "Si3", "which": "of the Si at and around the defect, the one with the largest initial-state shift, which is on or near a site of its own, 1.8 Å from the nearest part of the defect", "neighbours_in_r²SCAN": "1 O at 1.65 Å, 2 N at 1.75 to 1.81 Å and 1 Si at 2.46 Å", "Bader_charge_in_r²SCAN_e": 1.9, "against": "the line of Si in the perfect crystal", "shift_eV": {"r²SCAN": -2.11, "HSE06": -2.08, "PBEsol": -1.96}, "agreement_between_methods": "The three methods agree on the sign. They span 0.15 eV, or 7% of their mean size.", "parts_in_r²SCAN_eV": {"initial_state": -1.67, "screening": -0.44}, "alignment_and_images_included_in_r²SCAN_eV": -0.55, "reference_sites_in_r²SCAN": [{"neighbours": "1 O at 1.63 Å and 3 N at 1.72 to 1.73 Å", "Bader_charge_e": 3.13}]}], "structure_in_r²SCAN": {"shape": "A 3-fold site of N is empty. Of the host's other atoms, these have drawn together: Si–Si from 2.94 to 2.46 Å and Si–Si from 2.96 to 2.45 Å.", "largest_force_eV_per_Å": 0.03, "triplet_above_the_closed_shell_at_this_structure_and_k_point_eV": 2.25, "nearest_and_most_shifted_atoms": {"columns": "atom, x, y and z (Å from the defect's middle), Bader charge (e), and initial-state shift (eV; N 1s, O 1s and Si 2p) from its own site in the perfect crystal, or for one of the defect's own atoms from its reference", "rows": ["Si1 0.259 0.075 1.204 +2.40 -0.90", "Si2 -0.906 1.305 -0.563 +2.05 -1.34", "Si3 0.552 -1.609 -0.564 +1.90 -1.67", "O4 1.835 0.480 1.632 -1.64 -0.90", "N5 0.012 -1.367 -2.277 -2.29 -0.66", "N6 -0.122 -1.310 2.349 -2.28 -0.89", "O7 -2.507 0.914 -0.485 -1.65 -0.69", "N8 -0.496 1.408 -2.290 -2.30 -0.56", "N9 -0.550 1.398 2.355 -2.26 -1.22", "N10 -0.554 -2.832 0.019 -2.31 -0.86", "N11 -0.681 2.932 0.009 -2.31 -0.92", "Si12 0.361 0.125 -3.060 +3.12 -0.59", "O13 2.097 -2.183 -0.669 -1.65 -0.86", "Si14 -0.958 -2.632 1.667 +3.12 -0.89", "Si15 -0.949 2.931 1.705 +3.12 -0.94", "O16 1.957 0.430 -2.903 -1.64 -0.56"]}, "primitive_cell_Å": ["0.0000 0.0000 4.8559", "4.4423 2.7505 0.0000", "-4.4423 2.7505 0.0000"], "supercell_matrix": [[-2, 2, 1], [-2, -2, -1], [0, -2, 1]], "nearest_image_Å": 13.5}, "run_times": ["r²SCAN relaxation in VASP, with core levels and a triplet's single point (159 atoms): 567 s on 16 vCPUs (AMD EPYC).", "r²SCAN relaxation of the perfect cell in VASP, with core levels (160 atoms): 292 s on 16 vCPUs (AMD EPYC).", "r²SCAN single point in VASP, and its Bader charges in critic2, 2 runs (159 to 160 atoms): 227 to 393 s each on 16 vCPUs (AMD EPYC).", "r²SCAN single points without a core hole and with each, in VASP, from a semilocal warm-up, 3 runs (159 to 160 atoms): 541 to 1,041 s each on 16 vCPUs (AMD EPYC).", "HSE06 single point without a core hole, in VASP, from a semilocal warm-up, 2 runs (159 to 160 atoms): 838 to 1,087 s each on 16 vCPUs (AMD EPYC).", "HSE06 single point with a core hole, in VASP, from a semilocal warm-up, 5 runs (159 to 160 atoms): 681 to 813 s each on 16 vCPUs (AMD EPYC).", "PBEsol single points without a core hole and with each, in VASP, from a semilocal warm-up, 3 runs (159 to 160 atoms): 149 to 533 s each on 16 vCPUs (AMD EPYC).", "PBEsol single point without a core hole, in VASP, from a semilocal warm-up (160 atoms): 70 s on 16 vCPUs (AMD EPYC)."]}